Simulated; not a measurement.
{"formula": "GeSiS4", "space_group": "I-4", "property": "lattice thermal conductivity", "of": {"temperature_K": 600}, "method": {"name": "the phonons' Boltzmann equation with three-phonon, four-phonon and isotope scattering, and wave-like tunnelling between branches, on forces from r²SCAN", "program": "The DFT code, phono3py 4.13 and FourPhonon 1.3, with our own scripts for the force constants", "known_error": "In our test of r²SCAN near 300 K on 44 crystals that are bonded in three dimensions, it lay typically 13% above single crystals' measured values and 50% above polycrystals', and one in ten was off by a factor of 2."}, "notes": ["Ge and Si are ordered here on sites with like surroundings, over which a real sample may mix them at random. The conductivity is the ordered model's. Scattering by disorder is left out, so the disordered alloy's may be several times lower, above all where it mixes unlike masses.", "The conductivity is a mean over directions, for the perfect lattice as it is at 0 K, whether or not that survives to this temperature.", "The force constants were fitted to the forces in 244 randomly displaced supercells, with Born charges found by perturbation theory with r²SCAN.", "The strongest bonds set the cubic forces' share, which says little of a loosely held atom.", "The carriers' medians are weighted by the heat that each mode carries, and that of the free path needn't be the product of the other two. These medians follow whichever modes still carry the heat, so more scattering can raise them.", "Branches are counted from the lowest at each wavevector.", "The phonons' mesh has 2,366 wavevectors, and a listed mode's share of the heat is that of all its equivalent wavevectors together. The modes nearest Γ also stand for the longer waves that the mesh misses, so their shares, and those of the lowest frequencies, depend on the mesh. The four-phonon rates are sampled at random, so the lifetime and share of a mode that is scattered mostly that way can be far off.", "Tunnelling between branches is in the conductivity, and is left out of the shares of the heat and of the medians.", "The grains' walls are taken to scatter every phonon. The values by axis within one grain have the bulk crystal's tunnelling.", "Wavevectors q are in the reciprocal axes of the conventional cell.", "The remaining notes are on the crystal's structure and ground state.", "The gap in r²SCAN is typically 20 to 30% too narrow, by our tests."], "values": {"conductivity_W_per_m_K": 4.3, "conductivity_by_axis_W_per_m_K": {"a": 3.9, "b": 3.9, "c": 5.1}, "isotopically_pure_conductivity_W_per_m_K": 4.3, "conductivity_in_100_nm_grains_W_per_m_K": 3.1, "conductivity_by_axis_within_one_100_nm_grain_W_per_m_K": {"a": 2.9, "b": 2.9, "c": 3.4}, "frequency_below_which_heat_is_carried_in_100_nm_grains_cm-1": {"50%": 67, "90%": 143}, "percent_of_heat_by_the_lowest_three_branches_in_100_nm_grains": 83, "lattice_thermal_diffusivity_mm2_per_s": 2.5, "isochoric_heat_capacity_MJ_per_m3_K": 1.7, "heat_carriers": {"median_free_path_nm": 23, "median_speed_km_per_s": 2.6, "median_lifetime_ps": 8.1, "percent_of_heat_capacity_that_carries_half_the_heat": 2.0}, "frequency_below_which_heat_is_carried_cm-1": {"50%": 54, "90%": 123}, "percent_of_heat_by_frequency_cm-1": {"0 to 20": 8, "20 to 40": 24, "40 to 60": 23, "60 to 80": 19, "80 to 100": 10, "100 to 120": 5, "120 to 140": 3, "140 to 160": 3, "160 to 180": 1, "over 180": 4}, "percent_of_heat_by_branch": {"1": 34, "2": 27, "3": 27, "4": 2, "5": 2, "6": 3, "7 to 18": 6}, "modes_that_carry_the_most_heat": [{"branch": 3, "at": "q = (0, 0, 1/7)", "equivalent_wavevectors": 2, "frequency_cm-1": 23, "speed_km_per_s": 4.2, "lifetime_ps": 130, "percent_of_heat": 3.0}, {"branch": 1, "at": "q = (1/13, 0, 1/7)", "equivalent_wavevectors": 8, "frequency_cm-1": 15, "speed_km_per_s": 2.2, "lifetime_ps": 120, "percent_of_heat": 2.3}, {"branch": 3, "at": "q = (1/13, 0, 0)", "equivalent_wavevectors": 4, "frequency_cm-1": 20, "speed_km_per_s": 4.3, "lifetime_ps": 59, "percent_of_heat": 2.2}, {"branch": 3, "at": "q = (1/13, 0, 1/7)", "equivalent_wavevectors": 8, "frequency_cm-1": 36, "speed_km_per_s": 4.9, "lifetime_ps": 23, "percent_of_heat": 2.2}, {"branch": 2, "at": "q = (1/13, 0, 0)", "equivalent_wavevectors": 4, "frequency_cm-1": 16, "speed_km_per_s": 3.4, "lifetime_ps": 59, "percent_of_heat": 1.3}, {"branch": 1, "at": "q = (1/13, 0, 0)", "equivalent_wavevectors": 4, "frequency_cm-1": 8, "speed_km_per_s": 2.1, "lifetime_ps": 140, "percent_of_heat": 1.2}, {"branch": 1, "at": "q = (1/13, 1/13, 1/7)", "equivalent_wavevectors": 8, "frequency_cm-1": 15, "speed_km_per_s": 1.9, "lifetime_ps": 98, "percent_of_heat": 1.2}, {"branch": 2, "at": "q = (1/13, 0, 1/7)", "equivalent_wavevectors": 8, "frequency_cm-1": 22, "speed_km_per_s": 3.1, "lifetime_ps": 31, "percent_of_heat": 1.2}], "heat_capacity_weighted_anharmonic_linewidth_percent_of_frequency": 1.8, "cubic_forces_at_classical_thermal_displacements_percent_of_harmonic": 22, "four_phonon_percent_of_heat_carrying_phonons_scattering": 18, "tunnelling_percent_of_conductivity": 2}, "structure": {"cell": {"a": 5.616, "c": 8.853}, "sites": [["Ge", "2a", 0, 0, 0], ["Si", "2c", 0, 0.5, 0.25], ["S", "8g", 0.223, 0.2591, 0.1288]], "relaxed_in": "r²SCAN", "starting_structure": "a calculated one from the Alexandria database"}, "ground_state": {"method": "r²SCAN", "program": "dft", "energy_above_hull_meV_per_atom": 9, "magnetic_order": "none"}, "notes_on_the_results": {"notes": ["The conductivity would be 25% higher without four-phonon scattering, and 1% higher in the relaxation-time approximation.", "Our own correction for the longest sound waves, which phono3py's mesh samples poorly, gives 8% of the conductivity.", "Tunnelling isn't calculated again for the mean values without four-phonon scattering, with one isotope of each element and in grains, but is held at 0.10 W/(m K).", "By the fitted force constants, the lowest optical mode at Γ is 112 cm⁻¹, with 93% of its kinetic energy on S; and the lowest mode of the waves that double the cell, at q = (1/2, 0, 1/2), is 53 cm⁻¹, with 54% of its kinetic energy on S, 35% on Ge and 11% on Si.", "A separate calculation of its harmonic spectrum, by frozen waves, found no imaginary mode at its own wavevectors."]}, "run_times": {"this_property": ["Drawing of randomly displaced supercells: 1 s on 4 vCPUs (AMD EPYC).", "r²SCAN single point, 246 runs: from 5 s (18 atoms, 12 k-points) to 31 s (30 atoms, 12 k-points) on 4 vCPUs, summing to 47 min.", "r²SCAN single point, 2 runs (30 atoms, 16 k-points): 8 to 10 s each on 16 vCPUs (AMD EPYC).", "r²SCAN DFPT permittivity and Born charges with their ground state (6 atoms, 4×4×4 k-mesh, further k-points of its own for the field's response): 15 s on 4 vCPUs (AMD EPYC).", "phono3py and FourPhonon, phonon Boltzmann transport with three-phonon scattering and randomly sampled four-phonon processes, after a fit of force constants to given forces (6 atoms, 2,366 three-phonon q-points): 5.3 min on 16 vCPUs (AMD EPYC).", "Together these used 4.7 vCPU-hours."]}}